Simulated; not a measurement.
{"formula": "BaZn2Si2", "space_group": "I4/mmm", "property": "electron–phonon coupling and superconductivity", "method": {"name": "Harmonic phonons and their coupling to the electrons by linear response in r²SCAN, without spin–orbit coupling, and then the isotropic Eliashberg equations, with an assumed μ* of 0.13, the conventional value (arXiv:cond-mat/9604124), which we take at the phonons' root mean square energy", "program": "dft", "known_error": "In our tests on 39 superconductors it gave 0.3 to 5.5 times the measured transition temperature, and typically 1.3 times, on 20 its λ was typically 1.5 times the value inferred from experiment, and a few metals that hardly superconduct, or don't, got transitions of up to 12 K."}, "notes": ["The mesh of phonons stands for a supercell 13 Å wide. The electrons' smearing of 0.4 eV, with which the phonons were calculated, can hide a weak charge-density wave. For the sums over the Fermi surface, the phonons and their coupling were interpolated onto a much denser mesh.", "A transition temperature of zero means that none was found down to 0.1 K."], "caution": "The crystal's structure or ground state is in some doubt; see the notes after the results.", "values": {"electron_phonon_coupling_lambda": 0.31, "lambda_by_the_element_that_moves": {"Ba": 0.05, "Zn": 0.12, "Si": 0.14}, "three_lowest_branches_share_of_lambda_percent": 21, "most_strongly_coupled_share_of_the_zone_that_gives_half_of_lambda_percent": 23, "superconducting_temperature_K": 0.0, "superconducting_temperature_at_other_mu_star_K": {"0.10": 0.11, "0.16": 0}, "superconducting_temperature_anisotropic_K": 0.0, "sommerfeld_coefficient_with_phonon_enhancement_mJ_per_K2_per_mol_of_formula_units": 2.5, "states_of_both_spins_at_fermi_level_per_eV_per_atom": 0.16, "plasma_energy_eV": 3.9, "root_mean_square_fermi_speed_1e6_m_per_s": 0.86, "coupling_weighted_logarithmic_mean_phonon_energy_meV": 18, "coupling_weighted_root_mean_square_phonon_energy_meV": 23, "lambda_times_mean_square_phonon_energy_meV2": 160, "phonon_energy_below_which_half_of_lambda_lies_meV": 17, "highest_phonon_energy_meV": 47}, "structure": {"cell": {"a": 4.492, "c": 10.128}, "sites": [["Ba", "2a", 0, 0, 0], ["Zn", "4d", 0, 0.5, 0.25], ["Si", "4e", 0, 0, 0.3794]], "relaxed_in": "r²SCAN", "starting_structure": "a calculated one from the Materials Project"}, "ground_state": {"method": "r²SCAN", "program": "dft", "energy_above_hull_meV_per_atom": 0, "magnetic_order": "none"}, "notes_on_the_results": {"notes": ["With an eighth of the points on the mesh for the Fermi surface, λ comes out 9% lower. The density of states on the mesh for the Fermi surface is 3% above the converged one, so λ is probably about as much too high. The figure that is given for the states at the Fermi level is the converged one, and not the mesh's. The phonons' own mesh wasn't refined. At q = (0.5, 0, 0.5) in the reciprocal axes of the cell that is given, where a distortion would double the primitive cell, the phonons are merely interpolated, so an instability there could be missed.", "The remaining notes are on the crystal's structure and ground state.", "Learned potentials relaxed some other structures of this formula and put them higher, and DFT didn't calculate them, so one may still be lower."]}, "run_times": {"this_property": ["r²SCAN single point, 2 runs (5 atoms): 6 s (5×5×5 k-mesh) and 10 s (864 k-points) on 4 vCPUs (AMD EPYC).", "r²SCAN relaxation (5 atoms, 400 k-points, 5 steps): 10 s on 4 vCPUs (AMD EPYC).", "r²SCAN DFPT electron–phonon coupling with its ground state, Boltzmann resistivity and Eliashberg equations (5 atoms, 432 k-points, 16-point q-mesh, 8,192-point fine k- and q-mesh): 41 min on 16 vCPUs (AMD EPYC).", "Together these used 11 vCPU-hours."]}}